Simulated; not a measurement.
{"formula": "K2InGaBr4", "space_group": "P2/m", "property": "orbital make-up of the electronic states", "method": {"name": "r²SCAN+rVV10, with Löwdin's projections of the states", "program": "our DFT code", "known_error": "In our tests on 61 crystals, our DFT code and VASP agreed within 0.05 eV on a centre and 1 point on a share nine times in ten, but another choice of orbitals often changes a share by 10 to 60% of itself, and typically moves a centre by 0.1 eV, or by 0.3 for an early metal's d and 0.7 for a metal's p."}, "notes": ["Our DFT code projects the states on free atoms' orbitals, made orthogonal by Löwdin's method, and our own script averages over energy, so counts and shares are approximate.", "A shell's centre is the mean energy of the middle 80% of its filled states, over all its element's atoms, and its marks are the means around their 10% and 90% points. Its count includes its share of the bonds, so a formally empty shell has one too.", "Energies are from the valence-band top, and states are counted down to −17 eV. A shell may have gaps between its marks, so its centre is a mean and needn't be a level. Weight in a distant band can pull a mark far out, and the centre too.", "The shares of the highest filled and the lowest empty state are means over any states that are degenerate with them. Those within 0.3 eV can differ, since a flatter band nearby can outweigh that state.", "The rest of the states lies in shells that aren't named, such as most elements' outer s, or in no orbital, as between the atoms. Most metals' empty p shells aren't projected on, so their neighbours' counts and shares take in part of that weight.", "These states are calculated without spin–orbit coupling, which would split Br 4p and In 5p.", "The remaining notes are on the crystal's structure and ground state.", "The gap of a halide in r²SCAN+rVV10 is typically 25 to 35% too narrow, by our tests."], "values": {"filled_shells": {"K 3p": {"electrons_per_atom": 6.0, "centre_eV": -12.94, "lower_mark_eV": -13.2, "upper_mark_eV": -12.8}, "In 5s": {"electrons_per_atom": 1.9, "centre_eV": -2.16, "lower_mark_eV": -4.1, "upper_mark_eV": -0.1}, "In 5p": {"electrons_per_atom": 0.8, "centre_eV": null, "lower_mark_eV": null, "upper_mark_eV": -2.1}, "Ga 4s": {"electrons_per_atom": 2.0, "centre_eV": -3.25, "lower_mark_eV": -4.6, "upper_mark_eV": -0.6}, "Ga 4p": {"electrons_per_atom": 0.8, "centre_eV": null, "lower_mark_eV": null, "upper_mark_eV": -2.1}, "Br 4p": {"electrons_per_atom": 5.5, "centre_eV": -2.18, "lower_mark_eV": -3.3, "upper_mark_eV": -1.1}}, "shares_within_0.3_eV_of_the_valence_band_top_percent": {"Br 4p": 50, "In 5s": 46, "the rest": 3}, "shares_within_0.3_eV_of_the_conduction_band_bottom_percent": {"Ga 4p": 40, "In 5p": 29, "Br 4p": 3, "the rest": 28}, "shares_of_the_highest_filled_state_percent": {"Br 4p": 55, "In 5s": 42, "the rest": 3}, "shares_of_the_lowest_empty_state_percent": {"Ga 4p": 37, "In 5p": 29, "the rest": 34}}, "structure": {"cell": {"a": 7.939, "b": 4.575, "c": 7.953, "beta": 109.35}, "sites": [["K", "1a", 0, 0, 0], ["K", "1f", 0, 0.5, 0.5], ["In", "1e", 0.5, 0.5, 0], ["Ga", "1g", 0.5, 0, 0.5], ["Br", "2m", 0.2498, 0, 0.7418], ["Br", "2n", 0.2554, 0.5, 0.2594]], "relaxed_in": "r²SCAN+rVV10", "starting_structure": "a calculated one from the Alexandria database"}, "ground_state": {"method": "r²SCAN+rVV10", "program": "our DFT code", "energy_above_hull_meV_per_atom": 103, "magnetic_order": "none"}, "notes_on_the_results": {"notes": ["Part of In 5p lies far down, among the s bands, which pull its lower mark down to −14.4 eV, and can pull its centre too, which comes out at −4.16 eV, so neither is given as a value.", "Part of Ga 4p lies far down, among the s bands, which pull its lower mark down to −14.4 eV, and can pull its centre too, which comes out at −3.91 eV, so neither is given as a value.", "The highest energy at which K 3p holds most of the states is −12.68 eV, and the next band begins 8.00 eV above that."]}, "run_times": {"this_property": ["Our DFT code, r²SCAN+rVV10 single point with density of states (8 atoms, 96 k-points, 768-point k-mesh for the density of states): 33 s on 16 vCPUs (Intel Xeon)."]}}